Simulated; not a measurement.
{"formula": "ZnPo", "space_group": "F-43m", "property": "lattice thermal conductivity", "of": {"temperature_K": 600}, "method": {"name": "the phonons' Boltzmann equation with three-phonon, four-phonon and isotope scattering, and wave-like tunnelling between branches, on forces from r²SCAN+rVV10", "program": "The DFT code, phono3py 4.13 and FourPhonon 1.3, with our own scripts for the force constants", "known_error": "In our tests near 300 K, some in PBEsol, crystals that were too anharmonic for this method or had imaginary modes came out at 0.3 to 4 times the measured value."}, "notes": ["Po is taken as one isotope, and the defects that radioactive decay leaves in a real crystal, which lower its conductivity, are left out.", "Wavevectors q are in the reciprocal axes of the conventional cell.", "The vibrations are calculated without spin–orbit coupling, which can shift them with such heavy atoms.", "The remaining notes are on the crystal's structure and ground state.", "Nearly all the compounds of Po from which the hull is built are copies of like elements' compounds, so a missing competing phase is likelier than usual.", "Without spin–orbit coupling, the gap in r²SCAN+rVV10 of a compound of Pb, Bi or Po can be far wider than the real one, as it is in PbTe and Bi₂Te₃.", "With spin–orbit coupling a gap in r²SCAN+rVV10 is usually too narrow, so it needn't be nearer the real one than the gap without."], "caution": "Some of these results are doubtful; see the notes after them.", "values": {"conductivity_W_per_m_K": null}, "structure": {"cell": {"a": 6.288}, "sites": [["Zn", "4a", 0, 0, 0], ["Po", "4c", 0.25, 0.25, 0.25]], "relaxed_in": "r²SCAN+rVV10", "starting_structure": "a measured one from the Crystallography Open Database"}, "ground_state": {"method": "r²SCAN+rVV10", "program": "dft", "energy_above_hull_meV_per_atom": 0, "magnetic_order": "none"}, "notes_on_the_results": {"notes": ["The conductivity isn't settled, since in displacements as large as thermal motion's at 600 K the cubic forces are 33.0% of the harmonic ones, and we trust force constants of the lattice at rest only up to 30%. Its phonons' widths are on average 3.4% of their frequencies. The fitted force constants give no imaginary phonon.", "The solution itself came to 3.92 W/(m K), as a mean over directions. That and the figures below may be far off, and count as no values. In our tests, crystals that were too anharmonic mostly came out at 0.4 to 0.9 times their measured conductivities, but CuI at 4 times. The force constants were fitted to the forces in 76 randomly displaced supercells, without the long-range forces of Born charges, for which the crystal's gap in r²SCAN+rVV10 is too narrow.", "The heat capacity is 1.32 MJ/(m³ K). In displacements as large as classical thermal motion's, the cubic forces are 33% of the harmonic ones. The strongest bonds set that figure, which says little of a loosely held atom. Over all the modes, most of which carry little heat, the phonons' widths are on average 3.4% of their frequencies, and would be 0.5% without four-phonon scattering. Four-phonon collisions make 53% of the scattering of those that carry the heat.", "Half of the heat is carried by phonons below 26 cm⁻¹, and nine tenths below 53, in a spectrum that reaches 181 and whose widest gap runs from 106 to 152. Half is carried by free paths of over 95 nm, in modes that hold 1.0% of the heat capacity. Half is carried by phonons that are faster than 1.6 km/s, and half by those that live longer than 58 ps. These medians follow whichever modes still carry the heat, so more scattering can raise them.", "By frequency, in steps of 10 cm⁻¹ from zero, the shares of the heat are 8, 22, 30, 19, 10, 4, 2 and 1%, with 4% above 80. By branch, counted from the lowest at each wavevector, they are 25, 33, 40, 0, 0 and 1%.", "These are the 8 modes with the largest shares of the heat on this mesh of 9,261 wavevectors, each with its number of equivalent wavevectors, its frequency, speed and lifetime, and their joint share: branch 3 at q = (1/21, 1/21, 1/21), ×8, 15 cm⁻¹, 3.3 km/s, 200 ps, 5.9%; branch 3 at q = (1/7, 1/21, 1/21), ×24, 26 cm⁻¹, 3.1 km/s, 110 ps, 5.8%; branch 3 at q = (2/21, 2/21, 0), ×12, 23 cm⁻¹, 3.1 km/s, 130 ps, 3.8%; branch 3 at q = (2/21, 0, 0), ×6, 15 cm⁻¹, 2.9 km/s, 170 ps, 2.7%; branch 1 at q = (1/21, 1/21, 1/21), ×8, 6 cm⁻¹, 1.4 km/s, 480 ps, 2.7%; branch 2 at q = (1/21, 1/21, 1/21), ×8, 6 cm⁻¹, 1.4 km/s, 480 ps, 2.7%; branch 3 at q = (1/7, 1/7, 1/21), ×24, 35 cm⁻¹, 3.0 km/s, 39 ps, 1.8%; branch 3 at q = (4/21, 2/21, 0), ×24, 34 cm⁻¹, 2.8 km/s, 42 ps, 1.7%. The modes nearest Γ also stand for the longer waves that the mesh misses, so their shares, and those of the lowest frequencies, depend on the mesh. The four-phonon rates are sampled at random, so the lifetime and share of a mode that is scattered mostly that way can be far off.", "It would be the same with one isotope of each element, and the same by relaxation times. Tunnelling between modes gives 2% of it, or 0.08 W/(m K), which is left out of the shares of the heat above. Our own correction for the longest sound waves, which phono3py's mesh samples poorly, gives 9% of the conductivity. In grains of 100 nm, whose walls scatter every phonon, it is 2.10 W/(m K), or 54% as much. That includes 0.06 W/(m K) of tunnelling, which was calculated again with the walls' scattering added to the modes' widths. Of the heat in those grains, tunnelling aside, half is carried below 35 cm⁻¹ and nine tenths below 71, and the lowest three branches carry 98%. No value is given without four-phonon scattering, since it came out over three times as high or unphysical, as can happen where a mode has almost no three-phonon decay on the mesh.", "By the fitted force constants, the lowest optical mode at Γ is 162 cm⁻¹, with 76% of its kinetic energy on Zn and 24% on Po; and the lowest mode of the waves that double the cell, at L, is 30 cm⁻¹, moving the atoms mostly across the wavevector, with 73% of its kinetic energy on Po and 27% on Zn. Under 40 cm⁻¹ the fit can be off by tens of cm⁻¹, and can hide a weak instability. A mode can be low because its atoms are heavy, so these shares needn't show which atom is held most loosely.", "A separate calculation of its harmonic spectrum, by frozen waves, found no imaginary mode at its own wavevectors."]}, "run_times": {"this_property": ["Drawing of randomly displaced supercells: 1 s on 4 vCPUs (Intel Xeon).", "r²SCAN+rVV10 single point, 52 runs: from 25 s (16 atoms, 36 k-points) to 2.0 min (24 atoms, 36 k-points) on 16 vCPUs, summing to 53 min.", "r²SCAN+rVV10 single point, 22 runs: from 5 s (22 atoms, 48 k-points) to 10 s (30 atoms, 4×4×4 k-mesh) on one H100 GPU, summing to 2.4 min.", "r²SCAN+rVV10 single point, 6 runs: from 2.1 min (24 atoms, 36 k-points) to 4.8 min (32 atoms, 16 k-points) on 4 vCPUs (Intel Xeon), summing to 20 min.", "phono3py and FourPhonon, phonon Boltzmann transport with three-phonon scattering and randomly sampled four-phonon processes, after a fit of force constants to given forces (2 atoms, 9,261 three-phonon q-points): 85 s on 16 vCPUs (AMD EPYC).", "Together these used 16 vCPU-hours and 2.4 min of an H100."]}}